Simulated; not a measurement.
{"formula": "Ni5Pt2", "space_group": "C2/m", "property": "plasma frequency and Fermi velocity", "method": {"name": "r²SCAN", "program": "The DFT code and BoltzTraP2 26.3.1", "known_error": "In our tests on 28 metals, its plasma frequencies missed the measured ones by 13% in the median and were mostly too high, most of all in the magnets Fe and FeSn, at 1.7 and 2.6 times the measured."}, "notes": ["BoltzTraP2 interpolated the bands from 5330 irreducible k-points. The sums over the Fermi surface are at 300 K, without spin–orbit coupling. The plasma frequency is Drude's, unscreened. All electrons are taken to have one mean free path λ, which isn't calculated. Correlations that make electrons heavier are left out.", "These are the figures of the magnetic order that is given, and can change much with that order.", "The remaining notes are on the crystal's structure and ground state.", "r²SCAN can give a metal moments that are too large, or that the real one lacks, and can choose the wrong order."], "values": {"plasma_frequency_eV": 5.34, "rms_fermi_velocity_1e5_m_per_s": 3.57, "resistivity_times_mean_free_path_1e-16_ohm_m2": 8.0, "lowest_plasma_frequency_eV": 5.21, "highest_plasma_frequency_eV": 5.55, "resistivity_times_mean_free_path_along_best_axis_1e-16_ohm_m2": 7.73, "resistivity_times_mean_free_path_along_worst_axis_1e-16_ohm_m2": 8.35, "spin_polarisation_of_current_percent": 27}, "structure": {"cell": {"a": 8.062, "b": 3.677, "c": 5.762, "beta": 98.7}, "sites": [["Ni", "2a", 0, 0, 0], ["Ni", "4i", 0.1366, 0, 0.4285], ["Ni", "4i", 0.4279, 0, 0.298], ["Pt", "4i", 0.2893, 0, 0.8452]], "relaxed_in": "r²SCAN", "starting_structure": "a calculated one from the Alexandria database"}, "ground_state": {"method": "r²SCAN", "program": "dft", "energy_above_hull_meV_per_atom": 17, "magnetic_order": "ferromagnetic"}, "notes_on_the_results": {"notes": ["The plasma frequency is 5.55 eV at 16° from the normal to the bc plane, 5.25 at 16° from c and 5.21 along b, with a root mean square of 5.34.", "The resistivity times λ is 7.73 × 10⁻¹⁶ Ω m² at 39° from the normal to the bc plane, 7.96 along b and 8.35 at 39° from c, with a harmonic mean of 8.00.", "The mean plasma frequency is 4.26 eV for the majority spin and 3.22 eV for the minority spin, which add in squares. In these sums the two spins have 0.13 and 0.90 states per eV and atom, with root-mean-square velocities of 8.00 and 2.30 × 10⁵ m/s. With one relaxation time, the current's spin polarisation is 27%, in favour of the majority spin."]}, "run_times": {"this_property": ["r²SCAN single point with band energies, 20 runs (7 atoms, 1,200 k-points, spin-polarised): from 25 s to 52 s (both of those: bands at 533 k-points) on 16 vCPUs (AMD EPYC), summing to 11 min.", "BoltzTraP2, band interpolation and Boltzmann transport, 3 runs (7 atoms, 16 bands): from 24 s (239 irreducible k-points) to 41 s (1,796 irreducible k-points) on 4 vCPUs (AMD EPYC), summing to 95 s.", "BoltzTraP2, band interpolation and Boltzmann transport (7 atoms, 16 bands, 5,330 irreducible k-points): 2.4 min on 32 vCPUs (Intel Xeon).", "Together these used 4.3 vCPU-hours."]}}